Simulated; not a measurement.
{"series": "Knocking atoms off bare Ge(100), with buckled dimers (p(2×2)), then modified (added F: 4 in the cell, or 3.1 per nm²), along the normal", "what_changes": "the kicked atoms", "about": "These values are gathered from the members' own records, and the series may have further members that aren't given here. A pair of members is compared in the methods that have both. The methods disagree on it if two put it in opposite orders, each by more than any stated margin, and it's otherwise too close to tell if one is within that margin. Signs are counted likewise. A percentage is null where the mean size is within the margin. Agreement between methods doesn't show that they're right.", "quantities": [{"quantity": "the least kick that takes it off, in eV", "methods_and_checks": ["Molecular dynamics in r²SCAN in VASP, on few k-points, with each threshold found to within 3%. Where surfaces are compared, each has one site, chosen for its few bonds to the host, and beside a foreign atom if any is. It needn't be the easiest site. A group's atoms all get the same velocity, and the threshold for a recoil of just one of them could be quite different. A sample was searched again in other functionals. Three thresholds in r²SCAN were checked against electron-beam damage. A threshold's largest part is the energy to free an atom, which was checked by 24 elements' cohesive energies, without zero-point or spin–orbit terms. In r²SCAN those are a mean of 0.36 eV (6%) off, and the differences between elements 0.51 eV (25%), of which 94% have the right sign. The three thresholds meet the marks that were set beforehand, but those differences miss theirs, of 20%, so a comparison between elemental solids is rough."], "members": [{"member": "F from atom 53, with 1 bond to Ge", "r²SCAN": 5.07}, {"member": "GeF from atom 50, with 3 bonds to Ge", "note": "After a weaker kick it comes back while moving fast sideways, and might then bounce off.", "r²SCAN": 5.52}]}, {"quantity": "the frozen removal energy, in eV", "methods_and_checks": ["In VASP, on few k-points. The energy to take the kicked atoms far away with every atom frozen, theirs and the slab's, as single points on the r²SCAN structure. The slab and the free atoms are each neutral, and each the lowest that a few starting spins led to. The other methods start from r²SCAN's electronic states, and only rVV10 has long-range dispersion. Nothing relaxes, so it's more than a desorption energy. It can't be measured."], "members": [{"member": "F from atom 53, with 1 bond to Ge", "r²SCAN": 4.74, "r²SCAN+rVV10": 4.78, "PBEsol": 5.1, "RPBE": 4.55, "HSE06": 4.61}, {"member": "GeF from atom 50, with 3 bonds to Ge", "r²SCAN": 4.55, "r²SCAN+rVV10": 4.72, "PBEsol": 4.4, "RPBE": 3.5, "HSE06": 4.68}], "agreement": {"margin": 0.1, "all methods": {"on_each_member's_sign": {"agree": 2, "disagree": 0}, "on_each_pair's_order": {"agree": 0, "disagree": 0, "too_close_to_tell": 1}}, "r²SCAN+rVV10 against r²SCAN": {"on_each_member's_sign": {"agree": 2, "disagree": 0}, "on_each_pair's_order": {"agree": 0, "disagree": 0, "too_close_to_tell": 1}, "mean_difference": 0.105, "mean_absolute_difference_as_percent_of_the_mean_size": 2.3, "mean_absolute_difference_in_changes_between_members_as_percent_of_their_mean_size": 68.4}, "PBEsol against r²SCAN": {"on_each_member's_sign": {"agree": 2, "disagree": 0}, "on_each_pair's_order": {"agree": 1, "disagree": 0}, "mean_difference": 0.105, "mean_absolute_difference_as_percent_of_the_mean_size": 5.5, "mean_absolute_difference_in_changes_between_members_as_percent_of_their_mean_size": 268.4}, "RPBE against r²SCAN": {"on_each_member's_sign": {"agree": 2, "disagree": 0}, "on_each_pair's_order": {"agree": 1, "disagree": 0}, "mean_difference": -0.62, "mean_absolute_difference_as_percent_of_the_mean_size": 13.3, "mean_absolute_difference_in_changes_between_members_as_percent_of_their_mean_size": 452.6}, "HSE06 against r²SCAN": {"on_each_member's_sign": {"agree": 2, "disagree": 0}, "on_each_pair's_order": {"agree": 0, "disagree": 0, "too_close_to_tell": 1}, "mean_difference": 0.0, "mean_absolute_difference_as_percent_of_the_mean_size": 2.8, "mean_absolute_difference_in_changes_between_members_as_percent_of_their_mean_size": 136.8}}}]}